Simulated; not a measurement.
{"formula": "Ag5AuIn2", "space_group": "Pbam", "property": "orbital make-up of the electronic states", "method": {"name": "r²SCAN, with Löwdin's projections of the states", "program": "our DFT code", "known_error": "In our tests on 61 crystals, our DFT code and VASP agreed within 0.05 eV on a centre and 1 point on a share nine times in ten, but another choice of orbitals often changes a share by 10 to 60% of itself, and typically moves a centre by 0.1 eV, or by 0.3 for an early metal's d and 0.7 for a metal's p."}, "notes": ["Our DFT code projects the states on free atoms' orbitals, made orthogonal by Löwdin's method, and our own script averages over energy, so counts and shares are approximate.", "A shell's centre is the mean energy of the middle 80% of its filled states, over all its element's atoms, and its marks are the means around their 10% and 90% points. Its count includes its share of the bonds, so a formally empty shell has one too.", "Energies are from the Fermi level, and states are counted down to −12 eV, or −17 for In 5s and In 5p. A shell may have gaps between its marks, so its centre is a mean and needn't be a level. Weight in a distant band can pull a mark far out, and the centre too.", "Densities of states are of both spins, and are converged to about 5%, except beside narrow peaks and in dips. Those at the Fermi level are averaged over about 0.1 eV, so beside a steep edge they take in its tail.", "The rest of the states lies in shells that aren't named, such as most elements' outer s, or in no orbital, as between the atoms. Most metals' empty p shells aren't projected on, so their neighbours' counts and shares take in part of that weight.", "These states are calculated without spin–orbit coupling, which would split Au 5d and In 5p."], "values": {"filled_shells": {"Ag 4d": {"electrons_per_atom": 9.8, "centre_eV": -5.11, "lower_mark_eV": -6.2, "upper_mark_eV": -3.9}, "Au 5d": {"electrons_per_atom": 9.7, "centre_eV": -4.82, "lower_mark_eV": -6.2, "upper_mark_eV": -3.5}, "In 5s": {"electrons_per_atom": 1.4, "centre_eV": -6.03, "lower_mark_eV": -8.6, "upper_mark_eV": -1.4}, "In 5p": {"electrons_per_atom": 2.5, "centre_eV": -3.55, "lower_mark_eV": -6.8, "upper_mark_eV": -0.5}}, "states_at_the_fermi_level_per_eV_per_atom": 0.27, "mean_states_per_eV_per_atom_in_ranges_from_the_fermi_level": {"−1.5 to 0 eV": 0.29, "−0.3 to 0 eV": 0.27, "0 to 0.3 eV": 0.3, "0 to 1.5 eV": 0.27}, "shares_at_the_fermi_level_percent": {"In 5p": 46, "Ag 4d": 10, "In 5s": 10, "Au 5d": 3, "the rest": 31}, "states_at_the_fermi_level_per_eV_per_atom_of_its_element": {"Ag 4d": 0.045, "Au 5d": 0.073, "In 5s": 0.11, "In 5p": 0.51}}, "structure": {"cell": {"a": 6.026, "b": 12.05, "c": 4.043}, "sites": [["Ag", "2a", 0, 0, 0], ["Ag", "4g", 0.0121, 0.2506, 0], ["Ag", "4h", 0.2373, 0.8722, 0.5], ["Au", "2c", 0, 0.5, 0], ["In", "4h", 0.24, 0.6224, 0.5]], "relaxed_in": "r²SCAN", "starting_structure": "a calculated one from the Alexandria database"}, "ground_state": {"method": "r²SCAN", "program": "our DFT code", "energy_above_hull_meV_per_atom": 41, "magnetic_order": "none"}, "notes_on_the_results": {"notes": ["Within 1.5 eV of the Fermi level the density of states, per eV and atom and averaged over about 0.1 eV, is highest (0.33) at −1.20 eV. Within 1.5 eV of the Fermi level it is lowest (0.24) at the lower end of that range."]}, "run_times": {"this_property": ["Our DFT code, r²SCAN single point with density of states (16 atoms, 162 k-points, 1,056-point k-mesh for the density of states): 37 s on 16 vCPUs (AMD EPYC)."]}}